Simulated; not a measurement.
{"fragment": "Al(CH3CH(CH2)CH3)F2", "formula": "AlC4H9F2", "abbreviations": {"CH3CH(CH2)CH3": "isobutyl, C4H9"}, "face": "RuAl(110)", "about": "Part of a network of reactions for the thermal atomic layer deposition of RuAl on itself. The slab was cut from the crystal at rev-vdW-DF2's lattice (a = 2.993 Å), and is 6.3 Å thick, with its lowest 50% of atoms held and Al and Ru outermost. In rev-vdW-DF2 its surface energy is 42% above that of the lowest face that was tried, (100), at chemical potentials midway between those of the film's equilibria with its two neighbouring solids. In rev-vdW-DF2's tests of this slab with Cl, CO and an adatom, a finer k-mesh than the energies' moved an energy of adsorption by up to 0.007 eV (0.4%), a wider cell (where the site was the same) by 0.01 eV (0.6%), and more held layers by 0.05 eV (2.7%), where the percentages are of those energies' mean size. The clean slab has no moment in rev-vdW-DF2, but r²SCAN+rVV10 has a magnetic state that is 1 meV an atom lower, which isn't used.", "method": "Plane-wave PAW DFT. rev-vdW-DF2 made the structures and vibrations, from starts that learned potentials proposed, and r²SCAN+rVV10, optB88-vdW and RPBE are single points on those structures. optB88-vdW is close kin to rev-vdW-DF2, so their agreement shows little, and RPBE has no dispersion, so it binds large fragments too weakly. A star marks what is adsorbed. Each fragment is alone in its cell on a clean face, where a film that grows is crowded and rough. Energies are electronic, with no zero-point energy unless they say so. The slab is Al32Ru32, with its lowest 32 atoms held, in a cell of 1.01 nm² by 25 Å, with a dipole correction. Its k-mesh is 2×2 shifted for structures and 3×3 for energies, which are extrapolated from a Gaussian smearing of 0.2 eV. Each energy had a search for lower electronic states. rev-vdW-DF2's also tested for a magnet, and the other methods have spin only where it found one. Free molecules and solids were relaxed in rev-vdW-DF2 too, in cells and meshes of their own, and each method has one cutoff for them and the slab. Atoms count as bonded within 1.22 times the sum of their covalent radii plus 0.1 Å, and hollows of different stacking aren't told apart. Wavenumbers are with the slab held still, so by the reduced mass the stretch of a bond to one of its atoms is too low, by up to about half where that atom is much the lighter.", "search": "The learned potential PET-MAD relaxed 112 starts, which were made by docking it at random sites. It then tried 96 changes to the lowest. Another learned potential relaxed 144 more starts. DFT relaxed 5 of the proposed structures.", "known_errors": ["Against 9 binding energies of H, O and small molecules on Ru, Rh and Ir, derived from measurements, the mean absolute error was 0.33 eV (29% of the mean size) in rev-vdW-DF2, 0.49 (43%) in r²SCAN+rVV10, 0.33 (29%) in optB88-vdW and 0.29 (25%) in RPBE. In rev-vdW-DF2, all of them were too strong. RPBE's error is mostly that of NH₃ and two alkanes, which it binds too weakly or not at all. In rev-vdW-DF2, 7 differences between them of over 0.2 eV (0.61 on average) were 25% off, and 100% had the right sign. So rev-vdW-DF2 missed our pass mark (0.2 eV and 25%, with differences under 50% off and 85% right in sign). Trends between faces are barely tested. No measured case had a halogen, a precursor or a large ligand, or was on Mo or a compound.", "In all 26 whole reactions that were checked against tabulated enthalpies (of metal halides, carbonyls and RuO₄), all four methods put the way from the gaseous precursor to the film too far uphill, by a mean 1.6 to 1.9 eV a molecule (47% to 57% of the mean size). Their spread doesn't show this error, and how it's shared among the steps is unknown.", "A random 75 early fragments were searched again, about three times as hard and from another seed. In rev-vdW-DF2 that found a state over 0.1 eV lower (3% of a mean formation energy) in 6 of them, by at most 0.8 eV. The larger ones among them had had about 50 to 65 starts on PET-MAD, where later ones have 112."], "adsorption_energy_eV": {"reaction": "Al(CH3CH(CH2)CH3)F2(g) → Al(CH3CH(CH2)CH3)F2*", "rev-vdW-DF2": -1.9, "r²SCAN+rVV10": -2.21, "optB88-vdW": -1.9, "RPBE": -0.63, "range": "1.58 eV, 95% of their mean size (0.31 eV without RPBE)", "signs": "agree"}, "formation_energy_eV": {"reaction": "Al(solid) + 4 CH4(g) + 2 HF(g) → Al(CH3CH(CH2)CH3)F2* + 4.5 H2(g)", "rev-vdW-DF2": -2.02, "r²SCAN+rVV10": -2.05, "optB88-vdW": -2.32, "RPBE": -0.03, "range": "2.29 eV, 143% of their mean size (0.30 eV without RPBE)", "signs": "too near zero to tell"}, "desorption": {"about": "Whole, by detailed balance with an ideal gas, assuming that every collision sticks with no barrier, on 15 sites a nm². It may react sooner. The adsorbate's atoms vibrate harmonically on a rigid slab, with imaginary modes and those under 50 cm⁻¹ raised to that, which understates the entropy of what is loosely bound.", "°C": [200, 300, 400], "rev-vdW-DF2_zero_point_change_on_adsorbing_eV": -0.04, "free_energy_of_adsorption_at_10_Pa_eV": {"rev-vdW-DF2": [-0.58, -0.3, -0.03], "r²SCAN+rVV10": [-0.88, -0.61, -0.34], "optB88-vdW": [-0.57, -0.3, -0.03], "RPBE": [0.69, 0.97, 1.24]}, "log10_rate_constant_per_s": {"rev-vdW-DF2": [-2.3, 1.2, 3.6], "r²SCAN+rVV10": [-5.6, -1.5, 1.3], "optB88-vdW": [-2.3, 1.2, 3.6], "RPBE": [11.2, 12.3, 13.1], "range": [16.8, 13.8, 11.8], "range_without_RPBE": [3.3, 2.7, 2.3]}}, "in_rev-vdW-DF2": {"bonded": "Al to 2 Al and 2 Ru; C to 1 Ru; H to 1 Ru", "bonds_to_the_slab_Å": {"Al1–Ru(s)": [2.5, 2.65], "Al1–Al(s)": [2.88, 3.07], "C2–Ru(s)": [2.31], "H6–Ru(s)": [1.92]}, "own_bonds_Å": {"Al1–C2": 2.31, "Al1–H3": 2.01, "C2–C5": 1.54, "C5–H6": 1.15, "C5–C7": 1.53, "C5–C11": 1.52, "Al1–F15": 1.69, "Al1–F16": 1.69}, "bader_charge_e": 0.12, "bader_charges_e": {"Al1": 2.27, "C2": -0.36, "C5": 0.08, "C7": 0.02, "C11": 0.02, "F15": -0.89, "F16": -0.88}, "work_function_eV": {"clean": 4.91, "with_it": 5.12}, "d_band_centre_of_the_bonded_atoms_when_clean_eV": -0.83, "largest_move_of_a_slab_atom_Å": 0.23, "wavenumbers_cm-1": "27 46 62 78 101 111 139 142 168 174 207 226 239 287 306 378 405 527 643 683 779 811 847 923 939 1013 1037 1103 1152 1217 1246 1318 1348 1369 1388 1415 1426 1439 1445 2377 2751 2917 2931 2941 2975 2998 3006 3009", "poses_and_their_eV_above_it_on_the_structures_mesh": [["Al to 2 Al and 2 Ru; C to 1 Ru; H to 1 Ru", 0.0], ["Al to 2 Al and 2 Ru; C to 1 Ru; F to 1 Al", 0.05], ["Al to 2 Al and 2 Ru; C to 1 Ru; F to 1 Al", 0.13], ["Al to 1 Al and 2 Ru", 0.17], ["Al to 1 Al and 2 Ru; F to 1 Ru", 0.21]], "structure_Å": "Al1 0.00 0.00 2.12; C2 -0.85 -2.13 2.37; H3 -0.67 -1.50 3.28; H4 0.01 -2.82 2.44; C5 -2.13 -2.88 2.76; H6 -2.59 -3.44 1.87; C7 -1.83 -4.00 3.77; H8 -1.09 -4.71 3.36; H9 -2.74 -4.56 4.02; H10 -1.42 -3.57 4.69; C11 -3.22 -1.96 3.29; H12 -4.16 -2.50 3.46; H13 -3.43 -1.11 2.61; H14 -2.90 -1.52 4.25; F15 -1.12 0.99 2.92; F16 1.43 -0.23 2.99; Al(s) -1.62 1.09 0.01; Al(s) 1.80 -1.30 0.00; Ru(s) -0.78 -1.38 0.19; Ru(s) 0.98 1.18 -0.04; Ru(s) -2.48 -3.76 -0.02"}, "run_times": ["a search for a fragment's poses with the learned potential PET-MAD (80 atoms): 695 s on 16 vCPUs (Intel Xeon).", "relaxations with a learned potential, and not DFT (80 atoms): 20 s on one shared H100.", "rev-vdW-DF2 relaxation of a slab, 6 runs (64 to 80 atoms): 22 to 332 s each on 16 vCPUs (AMD EPYC, Intel Xeon).", "rev-vdW-DF2 single point on a slab, with a search for lower electronic states, 4 runs (64 to 80 atoms): 15 to 615 s each on 16 vCPUs (AMD EPYC, Intel Xeon).", "r²SCAN+rVV10 single point on a slab, with a search for lower electronic states, 2 runs (64 to 80 atoms): 137 to 202 s each on 16 vCPUs (AMD EPYC, Intel Xeon).", "optB88-vdW single point on a slab, with a search for lower electronic states, 2 runs (64 to 80 atoms): 29 to 170 s each on 16 vCPUs (AMD EPYC, Intel Xeon).", "RPBE single point on a slab, with a search for lower electronic states, 2 runs (64 to 80 atoms): 24 to 67 s each on 16 vCPUs (AMD EPYC, Intel Xeon).", "rev-vdW-DF2 force constants of an adsorbate by finite differences in the DFT code, 3 runs (80 atoms): 327 to 665 s each on 16 vCPUs (AMD EPYC, Intel Xeon)."]}